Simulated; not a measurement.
{"formula": "K3PbIrO6", "space_group": "R-3c", "property": "altermagnetism and spin splitting", "method": {"name": "r²SCAN", "program": "dft", "known_error": "Its classing of a given order agreed with a second analysis for all 137 antiferromagnets in our tests, and r²SCAN overstated the largest splitting by 40% in the one metal that we set against photoemission (Yang et al., arXiv:2405.12575)."}, "notes": ["The remaining notes are on the crystal's structure and ground state.", "The ground state's two gaps alone don't show whether spin–orbit coupling has inverted the bands.", "With spin–orbit coupling a gap in r²SCAN is usually too narrow, unless the bands are inverted, so it needn't be nearer the real one than the gap without.", "The magnetic orders were compared without spin–orbit coupling, which is strong on Ir, and can change which is lowest.", "r²SCAN can choose the wrong magnetic order, or give one to a crystal that really has none."], "caution": "The crystal's structure or ground state is in some doubt; see the notes after the results.", "structure": {"cell": {"a": 10.289, "c": 11.745}, "sites": [["K", "18e", 0.361, 0, 0.25], ["Pb", "6a", 0, 0, 0.25], ["Ir", "6b", 0, 0, 0], ["O", "36f", 0.016, 0.155, 0.395]], "relaxed_in": "r²SCAN", "starting_structure": "a guess, made by putting other elements into another crystal's structure, and relaxing or resizing it with learned potentials"}, "values": {"is_altermagnet": true, "largest_spin_moment_within_a_sphere_μB": 0.83, "wave_type": "g", "mean_splitting_in_the_top_1_eV_of_filled_states_eV": 0.002, "mean_splitting_in_the_bottom_1_eV_of_empty_states_eV": 0.006, "largest_splitting_in_those_filled_states_eV": 0.014, "is_clearly_below_other_sorts_of_order": true, "best_other_order_less_best_altermagnet_meV_per_magnetic_atom": 2.4}, "ground_state": {"method": "r²SCAN", "program": "dft", "energy_above_hull_meV_per_atom": 0, "magnetic_order": "antiferromagnetic"}, "notes_on_the_results": {"notes": ["In the calculated order, spins are opposed in all of the Ir–Ir pairs at 5.87 Å and in all at 6.25 Å. The real crystal's pattern can be another.", "It is an altermagnet, of g-wave type. No translation or inversion takes one spin's atoms to the other's, but a twofold rotation does. So the two spins' bands are split, with a sign that changes across four surfaces through Γ. Of the orders that were searched, the best that isn't an altermagnet lies 2.4 meV per Ir higher. That compares the best order of each sort on the structure and k-points of the search's rougher runs, and so leaves out what each gains by relaxing. An order that alternates from cell to cell is no altermagnet. For each of the 3 distinct ways to double the cell, the one that is most like this order was also run, with no atom moved from this order's own relaxed structure. The lowest of those, which alternates across the (021) planes, lies 23 meV per Ir higher. The energy that is given for the best other order counts the lowest of the doubled cells too.", "The splittings leave out spin–orbit coupling, and are between each band and the same band of the other spin at its k-point. A mean splitting is over a mesh of 251 k-points that is skewed to keep off the planes where symmetry allows no splitting. The largest splitting found in the top 1 eV of the filled states is 0.014 eV, between −0.50 and −0.49 eV from the valence top, at a point near k = (0.14, 0.62, 0.31). Bands are paired in order of energy, which understates a splitting where they cross. Here k is in the reciprocal axes of the conventional cell. Spin–orbit coupling can quench or turn the moments of Ir, so the real order is unsure.", "The remaining notes are on the crystal's structure and ground state.", "Without a U, the gap in r²SCAN of a compound with moments on an open d shell can be several times too narrow."]}, "run_times": {"this_property": ["r²SCAN single point with band energies (22 atoms, 112 k-points, bands at 125 k-points, spin-polarised): 1.8 min on 16 vCPUs (Intel Xeon).", "r²SCAN single point, 4 runs (spin-polarised): from 11 s to 43 s (both of those: 44 atoms, 32 k-points) on 16 vCPUs, summing to 85 s.", "Together these used 52 vCPU-minutes."]}}